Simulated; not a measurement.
{"formula": "LiFePO4", "space_group": "Pnma", "property": "altermagnetism and spin splitting", "method": {"name": "r²SCAN+U (U = 2.5 eV on Fe)", "program": "dft", "known_error": "Its classing of a given order agreed with a second analysis for all 137 antiferromagnets in our tests, so it is as sure as the calculated order and structure."}, "notes": ["In the calculated order, spins are opposed in all of the Fe–Fe pairs at 3.87 Å and in none at 4.69 Å. The real crystal's pattern can be another.", "The remaining notes are on the crystal's structure and ground state.", "In our tests on oxides, the gap in r²SCAN with a U missed measured ones by 0.5 eV on average, and was about as often too wide as too narrow.", "r²SCAN+U can choose the wrong magnetic order, or give one to a crystal that really has none."], "structure": {"cell": {"a": 10.318, "b": 6.01, "c": 4.688}, "sites": [["Li", "4a", 0, 0, 0], ["Fe", "4c", 0.2186, 0.25, 0.4717], ["P", "4c", 0.4063, 0.25, 0.9169], ["O", "4c", 0.044, 0.25, 0.7102], ["O", "4c", 0.4051, 0.25, 0.2419], ["O", "8d", 0.1651, 0.5462, 0.2844]], "relaxed_in": "r²SCAN+U (U = 2.5 eV on Fe)", "starting_structure": "a measured one from the Crystallography Open Database"}, "values": {"is_altermagnet": false, "largest_spin_moment_within_a_sphere_μB": 3.46, "best_other_order_less_best_altermagnet_meV_per_magnetic_atom": -2.4}, "measured": ["Measured: ordered moment 3.93 μB (olivine, single crystal, for Fe, 10 K, single-crystal neutron diffraction).", "Measured: ordered moment 4.09 μB (olivine, orthorhombic, for Fe, quoted from earlier work).", "Measured: ordered moment 3.8 μB (olivine, for Fe, neutron diffraction)."], "ground_state": {"method": "r²SCAN+U", "program": "dft", "energy_above_hull_meV_per_atom": 0, "magnetic_order": "antiferromagnetic"}, "notes_on_the_results": {"notes": ["It isn't an altermagnet, since an inversion takes one spin's atoms to the other's, which makes the two spins' bands the same at every k-point. Of the orders that were searched, the best altermagnet lies 2.4 meV per Fe higher. That compares the best order of each sort on the structure and k-points of the search's rougher runs, and so leaves out what each gains by relaxing."]}}